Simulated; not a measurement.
{"formula": "LaNbO4", "space_group": "C2/c", "property": "relaxed structure and ground state", "method": {"name": "r²SCAN", "program": "dft", "in_general": "The crystal is relaxed with density functional theory in a plane-wave PAW code, using r²SCAN, a meta-GGA functional, with spin. DFT starts from a learned potential's guess (PET-MAD or PET-OMat) where that lies near the starting structure, and from the starting structure too where the guess goes far. A few collinear magnetic orders are tried wherever a moment survives, and the relaxation keeps the starting symmetry unless such an order lowers it. All this is at 0 K, for perfectly ordered crystals, without zero-point energy, spin–orbit coupling, a Hubbard U or long-range dispersion forces."}, "structure": {"cell": {"a": 7.401, "b": 11.563, "c": 5.241, "beta": 131.53}, "sites": [["La", "4e", 0, 0.1287, 0.25], ["Nb", "4e", 0, 0.6069, 0.25], ["O", "8f", 0.1497, 0.2949, 0.6602], ["O", "8f", 0.2386, 0.4665, 0.179]], "relaxed_in": "r²SCAN", "starting_structure": "a measured one from the Crystallography Open Database", "before_relaxation": {"space_group": "C2/c", "cell": {"a": 7.358, "b": 11.542, "c": 5.216, "beta": 130.93}, "sites": [["La", "4e", 0, 0.1294, 0.25], ["Nb", "4e", 0, 0.6037, 0.25], ["O", "8f", 0.1442, 0.2964, 0.6553], ["O", "8f", 0.2359, 0.4661, 0.1838]]}}, "values": {"volume_Å3_per_atom": 13.99, "density_g_per_cm3": 5.85, "formation_energy_eV_per_atom": -3.425, "cohesive_energy_eV_per_atom": 7.05, "band_gap_eV": 4.32, "least_direct_gap_eV": 4.4, "magnetic_order": "none"}, "measured": ["Measured at an unlisted temperature: a = 7.358 Å, b = 11.542 Å, c = 5.216 Å and β = 130.93° (Physica Status Solidi, Sectio A: Applied Research 50, 695, 1978; COD 1525401). The relaxed volume is 0.3% larger. In the measured cell, the relaxed fractional coordinates put every atom within 0.05 Å of its measured place."], "notes_on_the_results": {"notes": ["Relaxed LaNbO₄: space group C2/c, 12 atoms in the primitive cell, 13.99 Å³ per atom, 5.85 g/cm³", "Neighbours: La has 8 O at 2.47 to 2.54 Å [LaO₈ triangular dodecahedron]. Nb has 6 O (2 at 1.85, 2 at 1.91 and 2 at 2.60 Å) [NbO₄ tetrahedron, angles 102 to 127°]. O1 has 1 Nb at 1.85 Å and 2 La at 2.47 and 2.53 Å. O2 has 2 Nb at 1.91 and 2.60 Å and 2 La at 2.50 and 2.54 Å. The shortest Nb–Nb distance is 3.60 Å, La–Nb 3.71 Å and La–La 3.95 Å.", "Formation energy: −3.425 eV per atom, from double hcp La (space group P6_3/mmc), bcc Nb (space group Im-3m) and O₂ molecules.", "Magnetism: no moments survive from a start with parallel spins.", "Band gap (r²SCAN): 4.32 eV, indirect, from Γ to the zone-boundary point k = (0, 1, 0). The least direct gap is 4.40 eV, at the zone-boundary point k = (0, 1, 0). Here k is in the reciprocal axes of the conventional cell."]}, "run_times": {"this_calculation": ["r²SCAN single point, 2 runs (12 atoms): 10 s (60 k-points, spin-polarised) and 10 s (224 k-points) on 4 vCPUs.", "r²SCAN relaxation (12 atoms, 60 k-points, 8 steps): 10 s on 4 vCPUs (Intel Xeon 6975P-C).", "r²SCAN single point with band energies, 3 runs (12 atoms, 60 k-points): from 8 s (bands at 40 k-points) to 17 s (bands at 119 k-points) on 4 vCPUs, summing to 34 s.", "Together these used 4.3 vCPU-minutes."]}}